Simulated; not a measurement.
{"material": "amorphous Y₀.₇Nd₀.₃O₁.₅ on monolayer WSe₂", "family": "amorphous insulators on monolayer channels", "design": {"channel": "WSe2", "host": "Y", "guest": "Nd", "share": 0.3, "nitrogen": 0}, "what": "one periodic stack of amorphous Y₀.₇Nd₀.₃O₁.₅ and monolayer WSe₂, with two interfaces", "formula": "Nd14W12Y32H8O73Se24", "method": "A stack is periodic, with one perfect trigonal prismatic sheet of 12 formula units between the two faces of a film of the insulator. The film was melted and quenched alone by the learned potential PET-MAD, with every mass set to 25 u, and four hydrogens on each face, which extra anions balance (two H₂O in an oxide). Restraints kept it within 21 Å, the anions apart, and each hydrogen on an anion near its face. That potential, with D3's dispersion, laid the sheet on the film and set the stack's height. Then r²SCAN+rVV10 relaxed its atoms for up to about eight steps at Γ, and r²SCAN at one other k-point lined up the sheet and the film's middle by the potentials at their atoms. The insulator's edges are medians over 6 cells of the glass alone, which PET-MAD quenched and r²SCAN relaxed. They are from PBE0 with 1/ε∞ of exact exchange, in one snapshot of PET-MAD's zero-point and 300 K vibrations. The sheet is cut from the 2H crystal, as r²SCAN+rVV10 relaxes that. Its edges are the free sheet's in HSE06, each moved as spin–orbit coupling moves r²SCAN's. The code is our DFT code, but for the crystal, the spin–orbit shifts and the glass's ε∞, which are VASP's.", "check_against_measurements": {"summary": "This method failed its check, against 20 barriers for holes by photoemission on MoS₂ and WS₂ of one or more layers. A change of insulator was 1.31 eV off (root mean square), where 0.5 was allowed and predicting no change gives 1.28. The values were 1.0 eV off, and the worst, one each of TiO₂ and ZnO, 2.5 eV. Three changes of channel on silica were 0.95 eV off, against 0.57. Six conduction edges by internal photoemission were from 0.4 eV too low to 1.4 eV too high. These figures are from before hydrogen was tethered to the anions in the melt. The channel's gap, which the barrier for electrons subtracts, is unchecked, as are the density, the permittivity and the bonds.", "properties": {}}, "known_limit": "Where our DFT code holds a lanthanide's 4f shell in the core, it uses pslibrary's PAW files with an added f projector. That projector was set by agreement with VASP, so a repeat in VASP isn't wholly independent.", "caveats": ["The barriers rest on the dipoles of the film's faces, which the potential and the assumed amount of hydrogen set, and the standard errors leave that out. The potential feels no long-range field, and nothing keeps a film unpolarised. So a stack's barriers are for the film's middle, between faces whose own can differ by 2 eV. An insulator that is grown on a sheet may meet it quite differently, and its screening of the sheet's gap isn't included.", "A stack has a gap if r²SCAN gives it over 0.3 eV at its one k-point. The others are averaged in, and the mean is unsound if they are the majority.", "The learned potential treated Nd as La. DFT has Nd with its 4f shell in the core, so the edges leave out any 4f levels.", "By our own rule, a cell is partly crystallised if its cations' strongest Bragg peak is over half a perfect crystal's. Glassy ones have 0.15 to 0.4 of it, and some lie between.", "The hybrid's gaps of these glasses can miss those of real films by about 2 eV either way. Silica's is 9.9 eV against a measured 8.9 (Afanas'ev and Stesmans, 2000).", "The quick quench leaves defects in some films, such as molecules of water, or silicon with under four anions."], "this_stack": {"electron_barrier_ev": 2.976, "hole_barrier_ev": 0.578, "r2scan_gap_at_one_k_point_ev": 1.31}, "mean_of_all_stacks": {"electron_barrier_ev": 2.738, "hole_barrier_ev": 0.817, "percent_with_a_gap": 100.0}, "partly_crystallised": false, "strongest_bragg_peak_of_the_cations": 0.438, "closest_pair_across_without_hydrogen": {"atoms": "Se–O", "angstrom": 3.03}, "hydrogens_on_no_anion": 0, "oxygens_with_two_or_more_hydrogens": 0, "quench_ps": 14.1, "structure_from_learned_potential": {"lattice_angstrom": [[11.424, 0.0, 0.0], [-5.712, 9.894, 0.0], [0.0, 0.0, 25.737]], "sites_fractional": [["W", 0.1653, 0.6661, 0.0702], ["Se", 0.8307, 0.3329, 0.007], ["Se", 0.8316, 0.3308, 0.1354], ["W", 0.3327, 0.9966, 0.0689], ["Se", 0.9973, 0.663, 0.0055], ["Se", 0.9992, 0.6658, 0.1351], ["W", 0.1656, 0.1636, 0.0681], ["Se", 0.8303, 0.8295, 0.0051], ["Se", 0.8331, 0.832, 0.1348], ["W", 0.3331, 0.4976, 0.07], ["Se", 0.9969, 0.1634, 0.0054], ["Se", 0.9995, 0.163, 0.1332], ["W", 0.4976, 0.8309, 0.0698], ["Se", 0.1649, 0.4978, 0.0074], ["Se", 0.1649, 0.4976, 0.1345], ["W", 0.4996, 0.3326, 0.0699], ["Se", 0.1648, 0.9958, 0.004], ["Se", 0.1653, 0.9961, 0.1316], ["W", 0.6657, 0.6642, 0.0707], ["Se", 0.3341, 0.3321, 0.0043], ["Se", 0.329, 0.3275, 0.133], ["W", 0.8304, 0.9962, 0.0697], ["Se", 0.5003, 0.6645, 0.0056], ["Se", 0.4982, 0.6645, 0.135], ["W", 0.6648, 0.1645, 0.0707], ["Se", 0.332, 0.8299, 0.0047], ["Se", 0.3322, 0.8319, 0.1345], ["W", 0.8312, 0.4991, 0.0711], ["Se", 0.5, 0.166, 0.0054], ["Se", 0.4965, 0.164, 0.1346], ["W", 0.997, 0.8292, 0.0693], ["Se", 0.6662, 0.499, 0.0056], ["Se", 0.6641, 0.4976, 0.1357], ["W", 0.997, 0.3301, 0.0703], ["Se", 0.6647, 0.9985, 0.0051], ["Se", 0.6639, 0.9964, 0.1341], ["Y", 0.5597, 0.3456, 0.5015], ["Y", 0.54, 0.6495, 0.2715], ["O", 0.0209, 0.8533, 0.5442], ["O", 0.4039, 0.7214, 0.4687], ["O", 0.9424, 0.7917, 0.798], ["Nd", 0.7082, 0.0105, 0.7587], ["O", 0.7896, 0.0799, 0.4686], ["O", 0.2467, 0.3289, 0.4174], ["Y", 0.1941, 0.9562, 0.4892], ["Y", 0.3516, 0.1899, 0.2587], ["Y", 0.8849, 0.2953, 0.5086], ["O", 0.8652, 0.6563, 0.6484], ["Y", 0.1301, 0.0963, 0.3871], ["Y", 0.3111, 0.5092, 0.6415], ["O", 0.5684, 0.5055, 0.4451], ["O", 0.3241, 0.4838, 0.5528], ["Y", 0.9574, 0.115, 0.88], ["O", 0.1339, 0.0795, 0.2454], ["O", 0.1525, 0.2132, 0.7203], ["Nd", 0.6784, 0.2449, 0.8862], ["O", 0.8755, 0.6033, 0.4037], ["O", 0.3369, 0.1994, 0.5138], ["Y", 0.0859, 0.7438, 0.3876], ["Y", 0.6386, 0.4847, 0.6281], ["O", 0.6606, 0.548, 0.5481], ["Y", 0.3675, 0.1134, 0.5863], ["O", 0.647, 0.1831, 0.7976], ["O", 0.3241, 0.1991, 0.3381], ["O", 0.4654, 0.558, 0.8275], ["O", 0.014, 0.2, 0.5583], ["Nd", 0.5371, 0.6356, 0.505], ["O", 0.1878, 0.0924, 0.6264], ["Y", 0.4983, 0.5302, 0.7424], ["O", 0.8637, 0.1736, 0.6949], ["Nd", 0.8803, 0.9663, 0.5204], ["O", 0.7234, 0.3794, 0.6744], ["Y", 0.6351, 0.824, 0.6267], ["O", 0.2401, 0.9618, 0.4042], ["O", 0.3526, 0.9511, 0.5371], ["O", 0.528, 0.2632, 0.4178], ["O", 0.944, 0.1122, 0.7978], ["O", 0.8933, 0.3192, 0.4109], ["Nd", 0.7517, 0.7063, 0.3814], ["O", 0.451, 0.8767, 0.7633], ["O", 0.6437, 0.4588, 0.3342], ["O", 0.4272, 0.0618, 0.2797], ["O", 0.8922, 0.2556, 0.8934], ["O", 0.4362, 0.0728, 0.6611], ["Y", 0.1957, 0.2868, 0.5079], ["O", 0.7133, 0.9312, 0.332], ["Nd", 0.7205, 0.7118, 0.8464], ["O", 0.8045, 0.9044, 0.8859], ["O", 0.7632, 0.3904, 0.4817], ["O", 0.1506, 0.7555, 0.6539], ["Nd", 0.207, 0.6254, 0.5258], ["O", 0.8609, 0.9352, 0.6117], ["Y", 0.7047, 0.3767, 0.7564], ["Y", 0.4457, 0.0913, 0.3679], ["Y", 0.1003, 0.3959, 0.3956], ["O", 0.0842, 0.0694, 0.4684], ["O", 0.4845, 0.0237, 0.8855], ["Y", 0.3742, 0.9941, 0.8069], ["Nd", 0.6022, 0.0142, 0.271], ["O", 0.9339, 0.4979, 0.7436], ["O", 0.5243, 0.968, 0.4056], ["O", 0.6831, 0.7944, 0.77], ["Y", 0.0061, 0.1323, 0.6456], ["O", 0.4282, 0.402, 0.6643], ["O", 0.8263, 0.0954, 0.2394], ["Y", 0.4439, 0.3961, 0.3806], ["O", 0.1749, 0.6125, 0.3699], ["Y", 0.3718, 0.8579, 0.6801], ["O", 0.3054, 0.6364, 0.8965], ["Nd", 0.4117, 0.7467, 0.3758], ["O", 0.1268, 0.511, 0.8138], ["O", 0.2416, 0.0929, 0.8474], ["O", 0.9826, 0.8793, 0.358], ["O", 0.9948, 0.1638, 0.3567], ["O", 0.2295, 0.7877, 0.8224], ["O", 0.0971, 0.4258, 0.6579], ["O", 0.1718, 0.3032, 0.881], ["O", 0.7475, 0.7308, 0.2794], ["O", 0.6715, 0.1845, 0.3404], ["O", 0.4632, 0.785, 0.2802], ["O", 0.4238, 0.4206, 0.2505], ["Nd", 0.0597, 0.3488, 0.7457], ["O", 0.7024, 0.5582, 0.7704], ["Y", 0.3435, 0.6723, 0.8073], ["Y", 0.0379, 0.8637, 0.629], ["O", 0.5626, 0.2879, 0.5847], ["O", 0.324, 0.5617, 0.731], ["Y", 0.7454, 0.3787, 0.3935], ["O", 0.7065, 0.1496, 0.5549], ["O", 0.926, 0.5266, 0.8789], ["O", 0.4978, 0.6052, 0.3531], ["O", 0.1059, 0.4207, 0.4801], ["O", 0.6046, 0.9586, 0.6737], ["O", 0.4001, 0.7224, 0.6235], ["Y", 0.0983, 0.4438, 0.8912], ["O", 0.4488, 0.3189, 0.769], ["Y", 0.813, 0.7373, 0.7203], ["Nd", 0.5551, 0.9701, 0.4989], ["Nd", 0.6775, 0.1756, 0.6375], ["O", 0.1093, 0.7319, 0.4703], ["O", 0.9738, 0.9373, 0.7004], ["Y", 0.9828, 0.5438, 0.6527], ["Y", 0.7825, 0.1025, 0.3856], ["O", 0.7808, 0.7678, 0.4668], ["O", 0.9807, 0.5158, 0.5624], ["Nd", 0.8797, 0.6297, 0.5054], ["Y", 0.3287, 0.1932, 0.6999], ["Y", 0.0254, 0.65, 0.8063], ["O", 0.6353, 0.8468, 0.5428], ["Y", 0.0695, 0.014, 0.7739], ["O", 0.5678, 0.3592, 0.8807], ["O", 0.2511, 0.0115, 0.7473], ["Nd", 0.9009, 0.9589, 0.2869], ["O", 0.6235, 0.6564, 0.6714], ["Y", 0.3848, 0.3389, 0.8496], ["H", 0.116, 0.0433, 0.2105], ["H", 0.6823, 0.4963, 0.3009], ["H", 0.3668, 0.4145, 0.2216], ["H", 0.8884, 0.1757, 0.2206], ["H", 0.4357, 0.9546, 0.9112], ["H", 0.2214, 0.0602, 0.8826], ["H", 0.9174, 0.5698, 0.9097], ["H", 0.3756, 0.6362, 0.917]]}, "structure_after_r2scan": {"lattice_angstrom": [[11.424, 0.0, 0.0], [-5.712, 9.894, 0.0], [0.0, 0.0, 25.737]], "sites_fractional": [["W", 0.1432, 0.6204, 0.0706], ["Se", 0.807, 0.2848, 0.0067], ["Se", 0.8083, 0.2845, 0.136], ["W", 0.31, 0.9508, 0.0697], ["Se", 0.9744, 0.6168, 0.0054], ["Se", 0.976, 0.6195, 0.1354], ["W", 0.1428, 0.1184, 0.0692], ["Se", 0.8073, 0.7838, 0.0046], ["Se", 0.8102, 0.7861, 0.1359], ["W", 0.3102, 0.4509, 0.0709], ["Se", 0.9747, 0.1182, 0.0053], ["Se", 0.9766, 0.1167, 0.1346], ["W", 0.4741, 0.7845, 0.07], ["Se", 0.1424, 0.4512, 0.0075], ["Se", 0.1422, 0.4518, 0.1354], ["W", 0.4769, 0.2859, 0.0705], ["Se", 0.1421, 0.9506, 0.0046], ["Se", 0.1423, 0.9505, 0.1333], ["W", 0.6437, 0.6189, 0.0713], ["Se", 0.3114, 0.2862, 0.005], ["Se", 0.3078, 0.2821, 0.1349], ["W", 0.8086, 0.9501, 0.07], ["Se", 0.4767, 0.6176, 0.0059], ["Se", 0.476, 0.6196, 0.1356], ["W", 0.6414, 0.1175, 0.071], ["Se", 0.3091, 0.7849, 0.0044], ["Se", 0.3094, 0.7857, 0.1356], ["W", 0.808, 0.4517, 0.0713], ["Se", 0.4768, 0.1198, 0.0054], ["Se", 0.4744, 0.1175, 0.1355], ["W", 0.9736, 0.7839, 0.0697], ["Se", 0.6432, 0.4529, 0.0056], ["Se", 0.6421, 0.4518, 0.1365], ["W", 0.974, 0.2835, 0.0708], ["Se", 0.6418, 0.9514, 0.0051], ["Se", 0.641, 0.9492, 0.135], ["Y", 0.5707, 0.3634, 0.5029], ["Y", 0.5389, 0.6599, 0.2759], ["O", 0.024, 0.8679, 0.5435], ["O", 0.4141, 0.7368, 0.47], ["O", 0.9467, 0.8032, 0.7952], ["Nd", 0.7215, 0.0392, 0.7547], ["O", 0.7965, 0.0964, 0.4704], ["O", 0.2478, 0.3419, 0.4175], ["Y", 0.2, 0.9715, 0.4902], ["Y", 0.3456, 0.1995, 0.2613], ["Y", 0.8907, 0.3099, 0.5098], ["O", 0.8734, 0.675, 0.6482], ["Y", 0.1318, 0.1082, 0.3882], ["Y", 0.3296, 0.5291, 0.6402], ["O", 0.5784, 0.5216, 0.4462], ["O", 0.338, 0.5038, 0.5524], ["Y", 0.9691, 0.1272, 0.8798], ["O", 0.1274, 0.0669, 0.2463], ["O", 0.1579, 0.2257, 0.7203], ["Nd", 0.6943, 0.2508, 0.8786], ["O", 0.8828, 0.6201, 0.4058], ["O", 0.3455, 0.2173, 0.5143], ["Y", 0.0925, 0.7601, 0.3888], ["Y", 0.6511, 0.502, 0.6287], ["O", 0.6714, 0.5649, 0.5489], ["Y", 0.3772, 0.1318, 0.586], ["O", 0.6695, 0.2038, 0.7924], ["O", 0.3276, 0.2134, 0.3401], ["O", 0.4841, 0.5733, 0.8297], ["O", 0.0199, 0.216, 0.5579], ["Nd", 0.5486, 0.6524, 0.5057], ["O", 0.1964, 0.1079, 0.6263], ["Y", 0.5005, 0.5297, 0.743], ["O", 0.8739, 0.1994, 0.6938], ["Nd", 0.8863, 0.9813, 0.5211], ["O", 0.7498, 0.4029, 0.6727], ["Y", 0.6407, 0.8438, 0.6258], ["O", 0.2418, 0.9782, 0.4046], ["O", 0.3642, 0.9703, 0.5361], ["O", 0.5355, 0.2799, 0.4183], ["O", 0.9458, 0.1266, 0.7986], ["O", 0.903, 0.3363, 0.4098], ["Nd", 0.7558, 0.7189, 0.3837], ["O", 0.4515, 0.8881, 0.7627], ["O", 0.6498, 0.4792, 0.3355], ["O", 0.4371, 0.0852, 0.2796], ["O", 0.9094, 0.2741, 0.8992], ["O", 0.4457, 0.0927, 0.6614], ["Y", 0.2027, 0.3025, 0.5085], ["O", 0.7102, 0.9388, 0.3369], ["Nd", 0.7349, 0.7359, 0.8397], ["O", 0.8378, 0.9155, 0.8923], ["O", 0.7728, 0.4082, 0.4816], ["O", 0.1605, 0.7756, 0.6526], ["Nd", 0.2165, 0.6423, 0.5255], ["O", 0.8655, 0.953, 0.612], ["Y", 0.7485, 0.4087, 0.7557], ["Y", 0.4506, 0.1074, 0.3696], ["Y", 0.1111, 0.4205, 0.3973], ["O", 0.0893, 0.0851, 0.4696], ["O", 0.5128, 0.0303, 0.8815], ["Y", 0.3749, 0.0008, 0.8085], ["Nd", 0.6049, 0.0244, 0.2779], ["O", 0.9669, 0.5249, 0.7383], ["O", 0.5267, 0.9835, 0.4077], ["O", 0.6988, 0.8256, 0.7699], ["Y", 0.0141, 0.15, 0.6445], ["O", 0.4382, 0.4105, 0.6656], ["O", 0.8117, 0.0896, 0.236], ["Y", 0.4487, 0.4109, 0.3835], ["O", 0.1889, 0.635, 0.3722], ["Y", 0.3788, 0.8775, 0.6794], ["O", 0.3293, 0.6382, 0.8977], ["Nd", 0.422, 0.7642, 0.3797], ["O", 0.1363, 0.5243, 0.8139], ["O", 0.2456, 0.1009, 0.8483], ["O", 0.9808, 0.8918, 0.3587], ["O", 0.9926, 0.1658, 0.3528], ["O", 0.2389, 0.7973, 0.8301], ["O", 0.1153, 0.446, 0.6553], ["O", 0.1861, 0.3127, 0.8841], ["O", 0.7478, 0.7452, 0.2803], ["O", 0.6768, 0.1965, 0.3418], ["O", 0.4644, 0.7968, 0.2829], ["O", 0.4084, 0.43, 0.2514], ["Nd", 0.0787, 0.3739, 0.7413], ["O", 0.7091, 0.5719, 0.7641], ["Y", 0.3564, 0.6859, 0.8066], ["Y", 0.0464, 0.88, 0.6278], ["O", 0.5725, 0.3059, 0.5863], ["O", 0.3283, 0.5661, 0.7333], ["Y", 0.7534, 0.3958, 0.3945], ["O", 0.7073, 0.1646, 0.5551], ["O", 0.867, 0.5001, 0.8483], ["O", 0.5042, 0.6222, 0.3576], ["O", 0.1146, 0.4397, 0.4811], ["O", 0.6133, 0.98, 0.6735], ["O", 0.4064, 0.741, 0.623], ["Y", 0.1181, 0.4534, 0.8897], ["O", 0.441, 0.3236, 0.7727], ["Y", 0.8146, 0.7574, 0.7163], ["Nd", 0.5619, 0.9816, 0.4996], ["Nd", 0.6809, 0.194, 0.6375], ["O", 0.1188, 0.7476, 0.4713], ["O", 0.9824, 0.9542, 0.699], ["Y", 0.9949, 0.5617, 0.6491], ["Y", 0.7896, 0.1169, 0.3879], ["O", 0.7857, 0.7843, 0.4677], ["O", 0.9904, 0.5377, 0.5609], ["Nd", 0.8884, 0.6472, 0.5042], ["Y", 0.3349, 0.2027, 0.7007], ["Y", 0.041, 0.6716, 0.8013], ["O", 0.6435, 0.8621, 0.5423], ["Y", 0.0739, 0.0296, 0.7723], ["O", 0.5726, 0.3539, 0.8874], ["O", 0.2527, 0.0147, 0.7477], ["Nd", 0.8997, 0.9717, 0.2911], ["O", 0.6201, 0.6698, 0.6699], ["Y", 0.3983, 0.3468, 0.8528], ["H", 0.1148, 0.9899, 0.226], ["H", 0.6923, 0.5246, 0.3036], ["H", 0.3319, 0.4227, 0.2326], ["H", 0.8768, 0.1826, 0.2287], ["H", 0.4727, 0.9519, 0.9036], ["H", 0.2188, 0.0661, 0.8831], ["H", 0.8156, 0.5261, 0.8716], ["H", 0.3972, 0.612, 0.9005]]}, "definitions": "The barrier for holes is the channel's valence edge less the insulator's, and that for electrons is the insulator's conduction edge less the channel's. By our own rule, the glass's valence edge passes over one filled level for every 20 anions, which in oxides usually puts it 0.2 to 0.7 eV under the highest, and with nitrogen can put it further. Its conduction edge passes over up to as many empty levels that are spread over fewer than ten atoms.", "run_times": ["r²SCAN and HSE06 on the channel in our DFT code, 2 runs (3 to 12 atoms): 24 to 45 s each on 16 vCPUs (AMD EPYC, Intel Xeon).", "melt, quench and vibrations of the glass with PET-MAD, 6 runs (100 atoms): 1,949 to 3,194 s each on 4 vCPUs (AMD EPYC).", "r²SCAN relaxation of the glass in our DFT code, 6 runs (100 atoms): 125 to 705 s each on 16 vCPUs (AMD EPYC).", "levels of the glass in our DFT code, once with HSE06 and twice with dielectric-dependent PBE0, 6 runs (100 atoms): 237 to 841 s each on 16 vCPUs (AMD EPYC, Intel Xeon).", "melt and quench of the film with PET-MAD, 16 runs (127 atoms): 1,577 to 3,429 s each on 4 vCPUs (AMD EPYC).", "relaxation of the sheet on the film with PET-MAD and D3, 16 runs (163 atoms): 368 to 1,013 s each on 4 vCPUs (AMD EPYC).", "r²SCAN+rVV10 relaxation of the stack in our DFT code, 16 runs (163 atoms): 98 to 196 s each on 16 vCPUs (AMD EPYC, Intel Xeon)."]}